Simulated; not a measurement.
{"formula": "CH7F5N4Zr", "space_group": "Pnma", "property": "refractive index and optical absorption", "method": {"name": "r²SCAN+rVV10 by independent particles, moved to HSE06's gap, without excitons, local fields, phonons or spin–orbit coupling", "program": "dft", "known_error": "In our tests on 54 crystals with direct gaps over 1.2 eV, it missed the refractive index measured below the gap by 3% on average, while Abbe numbers were about a quarter too high, and absorption near the edge was often only half the measured."}, "notes": ["Local fields would lower the index and the absorption most for light polarised perpendicular to its chains.", "The onsets rest on HSE06's gap, which is too narrow in such halides, and leave out excitons, which lower a real edge and so take back part of that error. In our tests on five, that gap lay from 1.5 eV under the measured edge of absorption to 0.3 above it.", "Coordinates of k are in the reciprocal axes of the conventional cell.", "The remaining notes are on the crystal's structure and ground state.", "The gap in r²SCAN+rVV10 is typically 20 to 30% too narrow, by our tests."], "structure": {"cell": {"a": 6.622, "b": 6.698, "c": 15.903}, "sites": [["Zr", "4c", 0.0704, 0.25, 0.2072], ["C", "4c", 0.1105, 0.25, 0.5546], ["N", "4c", 0.0031, 0.25, 0.6257], ["N", "4c", 0.0156, 0.25, 0.4812], ["N", "4c", 0.2922, 0.25, 0.8781], ["N", "4c", 0.3107, 0.25, 0.5593], ["H", "4c", 0.072, 0.25, 0.6826], ["H", "4c", 0.093, 0.25, 0.4267], ["H", "4c", 0.3777, 0.25, 0.6163], ["H", "4c", 0.3987, 0.25, 0.5071], ["H", "4c", 0.3629, 0.25, 0.0197], ["H", "8d", 0.241, 0.1286, 0.8463], ["F", "4c", 0.0726, 0.25, 0.0832], ["F", "4c", 0.2548, 0.25, 0.3221], ["F", "4c", 0.3798, 0.25, 0.1822], ["F", "8d", 0.0577, 0.5438, 0.2177]], "relaxed_in": "r²SCAN+rVV10", "starting_structure": "a measured one from the Crystallography Open Database"}, "values": {"refractive_index_at_long_wavelengths": 1.54, "electronic_permittivity": 2.37, "refractive_index_at_589_nm": 1.55, "refractive_index_at_589_nm_by_polarisation": {"along a": 1.58, "along b": 1.49, "along c": 1.58}, "birefringence_at_long_wavelengths": 0.084, "birefringence_at_589_nm": 0.089, "abbe_number": 62, "onset_of_direct_absorption_at_1_per_μm_eV": 6.4, "onset_above_band_gap_eV": 0.29, "onset_of_direct_absorption_at_10_per_μm_eV": 7.46, "direct_absorption_at_589_nm_per_μm": 0, "efficiency_of_an_ideal_solar_cell_0.5_μm_thick_by_direct_absorption_percent": 0.0}, "ground_state": {"method": "r²SCAN+rVV10", "program": "dft", "energy_above_hull_meV_per_atom": 76, "magnetic_order": "none"}, "notes_on_the_results": {"notes": ["Every transition is moved up by 1.15 eV, which makes the least direct gap 6.14 eV, as in HSE06. The band gap in HSE06 is 6.11 eV, and without phonons nothing is absorbed between the two.", "The transition across r²SCAN+rVV10's least direct gap, at a point near k = (0.33, 0.42, 0.17), is forbidden or nearly so: its Kane energy 2|p|²/m is under 0.01 eV. The first transition at that point whose mean Kane energy is 1 eV or more lies 1.48 eV higher.", "Some polarisation reaches 1 per μm at 6.36 eV, and at 6.66 eV all of them do, a spread of 0.30 eV. By axis, it is first reached at 6.62 eV along a, 6.36 eV along b and 6.63 eV along c. In between, the strongest absorption falls back to 0.64 per μm, at 6.56 eV.", "Up to 13 eV, the mean ε₂, smoothed by 0.1 eV, has peaks of 3.8 at 8.0 eV, 2.3 at 9.6 eV and 2.8 at 11.7 eV."]}, "run_times": {"this_property": ["HSE06 single point with band energies (72 atoms, 8 k-points, bands at 6 k-points): 48 s on 16 vCPUs (AMD EPYC).", "r²SCAN+rVV10 single point with independent-particle optics (72 atoms, 36 k-points, 18-point k-mesh for the optics, 348 bands, k·p interpolation between the k-points): 58 s on 16 vCPUs (AMD EPYC).", "r²SCAN+rVV10 single point with independent-particle optics (72 atoms, 36 k-points, 1 k-point for the optics, 136 empty bands): 37 s on 16 vCPUs (AMD EPYC).", "Together these used 38 vCPU-minutes."]}}